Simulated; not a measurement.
{"formula": "NaI", "space_group": "Fm-3m", "property": "the elastic constants, and the bulk, shear and Young's moduli", "method": {"name": "small strains, starting from the crystal as relaxed in BLYP", "program": "our DFT code", "run_in": "BLYP", "as_run": ["Our DFT code strained the relaxed crystal, in BLYP."], "in_general": "The cell is strained slightly along each independent direction, its atoms are relaxed, and the elastic constants are read from the stresses, in the ground state's own method and magnetic order. The moduli are Hill's means for a dense polycrystal at 0 K. They say how a perfect crystal gives at first, and nothing of when it yields or breaks. Our DFT code, VASP or ABINIT gives the forces and stresses, and our own scripts fit the constants to them. Outside our DFT code they also relax the atoms, and they correct VASP's stress for its cutoff."}, "notes": ["Our DFT code strained the relaxed crystal, in BLYP."], "values": {"bulk_modulus_in_GPa": 13, "shear_modulus_in_GPa": 7, "Young's_modulus_in_GPa": 18}, "structure": {"cell": {"a": 6.663}, "sites": [["Na", "4a", 0, 0, 0], ["I", "4b", 0.5, 0.5, 0.5]], "relaxed_in": "BLYP", "starting_structure": "a measured one from the Crystallography Open Database"}, "notes_on_the_results": {"notes": ["Elastic constants in GPa (atoms relaxed under strains of about 1%): C₁₁ = 22.6, C₁₂ = 8.3, C₄₄ = 7.3.", "A polycrystal, by Hill's mean: bulk modulus 13.1 GPa, shear modulus 7.3 GPa, Young's modulus 18.4 GPa, Poisson's ratio 0.27."]}, "run_times": {"this_calculation": ["Our DFT code, BLYP relaxation in a fixed cell for the elastic constants, 2 runs (2 atoms, 6×6×6 k-mesh, 1 step): 2 s each on 4 vCPUs (Intel Xeon)."]}}